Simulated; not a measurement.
{"formula": "KBa2LaF8", "space_group": "I-4m2", "property": "Bader charges", "method": {"name": "r²SCAN, with Bader's analysis of the density", "program": "our DFT code", "known_error": "In our tests on over 100 crystals, our DFT code's and VASP's mean charges of an element differed by 0.01 e in the median, and by about 0.3 e at most, in perchlorates, where our DFT code's match a calculation with all the electrons."}, "notes": ["A Bader charge is not an oxidation state: in a salt it's usually smaller, and in an alloy it also counts how the atoms share the space.", "Our own script averages the atoms' charges, and gives any maximum of the density on a bond between two like atoms of a non-metal or metalloid to those atoms.", "The remaining notes are on the crystal's structure and ground state.", "The gap of a halide in r²SCAN is typically 25 to 35% too narrow, by our tests."], "values": {"mean_charges_e": {"K": 0.89, "Ba": 1.72, "La": 2.37, "F": -0.84}, "mean_basin_volumes_Å3": {"K": 18.8, "Ba": 24.1, "La": 18.3, "F": 16.2}}, "structure": {"cell": {"a": 6.04, "c": 12.164}, "sites": [["K", "2a", 0, 0, 0], ["Ba", "2b", 0, 0, 0.5], ["Ba", "2c", 0, 0.5, 0.25], ["La", "2d", 0, 0.5, 0.75], ["F", "16j", 0.2309, 0.2613, 0.6342]], "relaxed_in": "r²SCAN", "starting_structure": "a calculated one from the Alexandria database"}, "ground_state": {"method": "r²SCAN", "program": "our DFT code", "energy_above_hull_meV_per_atom": 12, "magnetic_order": "none"}, "notes_on_the_results": {"notes": ["The basins leave out 3% of the cell, where the density is under 0.001 electrons per bohr³."]}, "run_times": {"this_property": ["Our DFT code, r²SCAN single point with Bader charges (12 atoms, 200 k-points): 24 s on 4 vCPUs (Intel Xeon)."]}}